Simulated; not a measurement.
{"formula": "Y6AsTe5", "space_group": "C2/m", "property": "plasma frequency and Fermi velocity", "method": {"name": "r²SCAN+rVV10", "program": "The DFT code and BoltzTraP2 26.3.1", "known_error": "In our tests on 28 metals, its plasma frequencies missed the measured ones by 13% in the median and were mostly too high, most of all in the magnets Fe and FeSn, at 1.7 and 2.6 times the measured."}, "notes": ["BoltzTraP2 interpolated the bands from 464 irreducible k-points. The sums over the Fermi surface are at 300 K, without spin–orbit coupling. The plasma frequency is Drude's, unscreened. All electrons are taken to have one mean free path λ, which isn't calculated. Correlations that make electrons heavier are left out."], "values": {"plasma_frequency_eV": 2.89, "rms_fermi_velocity_1e5_m_per_s": 4.36, "resistivity_times_mean_free_path_1e-16_ohm_m2": 27.5, "lowest_plasma_frequency_eV": 2.48, "highest_plasma_frequency_eV": 3.24, "resistivity_times_mean_free_path_along_best_axis_1e-16_ohm_m2": 22.5, "resistivity_times_mean_free_path_along_worst_axis_1e-16_ohm_m2": 35.4}, "structure": {"cell": {"a": 7.461, "b": 12.951, "c": 7.458, "beta": 109.46}, "sites": [["Y", "4i", 0.2257, 0, 0.7636], ["Y", "8j", 0.2287, 0.153, 0.2299], ["As", "2a", 0, 0, 0], ["Te", "2d", 0, 0.5, 0.5], ["Te", "4g", 0, 0.335, 0], ["Te", "4h", 0, 0.1751, 0.5]], "relaxed_in": "r²SCAN+rVV10", "starting_structure": "a calculated one from the Alexandria database"}, "ground_state": {"method": "r²SCAN+rVV10", "program": "dft", "energy_above_hull_meV_per_atom": 12, "magnetic_order": "none"}, "notes_on_the_results": {"notes": ["The plasma frequency is 3.24 eV at 16° from the normal to the bc plane, 2.89 along b and 2.48 at 16° from c, with a root mean square of 2.89. On their own k-mesh, these sums have 0.47 states per eV and atom at the Fermi level.", "The resistivity times λ is 22.5 × 10⁻¹⁶ Ω m² at 14° from the normal to the bc plane, 27.4 along b and 35.4 at 14° from c, with a harmonic mean of 27.5."]}, "run_times": {"this_property": ["r²SCAN+rVV10 single point with band energies, 5 runs (12 atoms, 135 k-points): from 15 s (bands at 77 k-points) to 39 s (bands at 320 k-points) on 16 vCPUs, summing to 1.9 min.", "BoltzTraP2, band interpolation and Boltzmann transport, 3 runs (12 atoms, 6 bands): from 3 s (77 irreducible k-points) to 6 s (464 irreducible k-points) on 4 vCPUs (Intel Xeon), summing to 13 s.", "Together these used 32 vCPU-minutes."]}}